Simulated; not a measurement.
{"film": "amorphous In–Ga–Zn oxide (In:Ga:Zn = 2:1:2)", "defect": "one added Cl", "method": "Plane-wave PAW DFT in our DFT code, at the one k-point (¼, ¼, ¼) and at the film's own fixed lattice. r²SCAN found the structures, with the middle of a smooth cutoff at 330 eV in the searches and then at 540 eV. HSE06, DD-PBE0 and HISS are single points at those structures, at 510 eV. DD-PBE0 has 1/ε∞ = 0.265 of exact exchange, by the film's calculated ε∞, and HISS is a double range-separated hybrid. An even number of electrons was relaxed without spin, and then tested for a lower magnetic state in r²SCAN, but not in the hybrids. \"HSE06, relaxed\" is no single point, but has each structure converged again in HSE06. At each charge DFT relaxed starting structures about the site. Where a first round of those gave a form of the wanted sort, with an even number of electrons, a learned potential proposed more. The lowest form of that sort was taken, which needn't be the lowest in the cell. Where hops were searched, it then settled, step by step, into any lower minimum that it reaches with its charge kept, either over less than 0.2 eV or, if that minimum is no hop away, by a way no higher than its lowest hop. The film wasn't annealed about it. Only the ion Cl⁻ was searched, between the film's atoms or in the place of an O that it pushes out. The first starts lay within about 3.5 Å of the chosen O, and were followed wherever they relaxed to. A formation energy has the Fermi level at the same method's conduction edge, counts Cl from ½Cl₂ at rest, and has Kumagai and Oba's correction for a charge's images. A site that has no such form, as one that traps nothing, has no value. Two sites that lead to one form count once. Each quantity is over the sites that have it in all the methods shown, if there are at least four, and a method that lacks over a fifth of its sites isn't shown. Any groups are by the metals about the defect's anion, or for a level or a filling about the O that was taken out.", "film's_making": "The film is modelled by 7 cubic, periodic and stoichiometric cells of 161 atoms, with no surface and no hydrogen of their own. A learned potential cooled each from a melt, at 10 K/ps from 1,900 to 700 K, at no pressure. 1 more of this film's cells was dropped for beginning to crystallise. r²SCAN relaxed the cells to zero pressure, though a cube keeps a shear stress of about 1 GPa, and aged them: it put a vacancy (neutral, and +2) or a proton at each O, or a hydride beside each metal atom, relaxed, undid that and relaxed again, and kept any form that was over 0.04 eV lower with no O–O or metal–metal bond. A wider search can still find lower ones. A sputtered or ALD film isn't made so, and its structure may differ.", "known_errors": {"levels": "At 30 sites of ten such defects in three compositions, r²SCAN's search was repeated with up to twice the starts and other random shakes. Of their 55 forms, 51 kept their energy within 0.05 eV. The other four differed by 0.3 to 0.5 eV (20 to 35% of r²SCAN's mean gap), two each way, so a search can miss a lower form. In cells four times as large, relaxed again in r²SCAN at the lower cutoff and with no new search, 55 formation energies moved by 0.13 eV, and 39 levels by 0.12 (root mean squares; both about 9% of that gap). Those of charged added O, of two holes and of two trapped electrons moved by up to 0.5. At the same structures, 16 r²SCAN levels differed in VASP by 0.04 eV, and 47 formation energies by 0.08 (root mean squares; 3 and 6% of that gap)."}, "lab_check": {"levels": "No energy or level of this defect in an amorphous film was compared with a measurement, so those and their trends with composition are unchecked. In crystals, the enthalpies of making ZnCl₂, GaCl₃ and InCl₃ from their metals' oxides and Cl₂, with O₂ given off, were compared with measured ones, at 298 K and with r²SCAN's harmonic modes. HSE06's were 0.06 eV off for each Cl (a root mean square; 25% of these small enthalpies), within our bar of 0.2 eV, r²SCAN's 28%, DD-PBE0's 24% and HISS's 9%. HSE06's changes between metals were off by 12% of the measured changes, within our bar of 50%. None has dispersion, which would lower these open crystals, so errors may cancel there. HSE06's gap of amorphous InGaZnO₄ is 21% under measured ones, and DD-PBE0's and HISS's are 8 to 9% over."}, "density_g/cm³": 6.03, "sites": "7 in 7 cells, each an O that was chosen at random, apart from its cell's others", "of_which_had_their_hops_searched,_and_so_could_settle_lower": 6, "mean_gap_eV": {"r²SCAN": 1.21, "HSE06": 2.32, "DD-PBE0": 3.16, "HISS": 3.23, "HSE06, relaxed": 2.37}, "the formation energy at charge −1, in eV": {"sites": 7, "mean": {"r²SCAN": -0.83, "HSE06": -0.71, "DD-PBE0": -1.11, "HISS": -1.31, "HSE06, relaxed": -0.75}, "standard_deviation": {"r²SCAN": 0.5, "HSE06": 0.51, "DD-PBE0": 0.52, "HISS": 0.57, "HSE06, relaxed": 0.5}, "least": {"r²SCAN": -1.42, "HSE06": -1.4, "DD-PBE0": -1.83, "HISS": -2.26, "HSE06, relaxed": -1.4}, "most": {"r²SCAN": -0.29, "HSE06": -0.22, "DD-PBE0": -0.63, "HISS": -0.76, "HSE06, relaxed": -0.27}}}